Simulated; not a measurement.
{"formula": "La4Ti3O12", "space_group": "R-3", "property": "a calculation that gave no result", "of": {"calculation": "band gap's change with temperature"}, "method": {"name": "the non-adiabatic theory of Allen, Heine and Cardona, with r²SCAN's electrons and harmonic phonons from displaced atoms in a supercell", "program": "VASP 6.6.1, and our DFT code for the ground state and the response to a field"}, "notes": ["The remaining notes are on the crystal's structure and ground state.", "In a wide-gap oxide of Ti, V, Nb, Ta, Mo or W, the gap in r²SCAN is typically 0 to 15% below the measured edge of absorption, by our tests."], "structure": {"cell": {"a": 5.562, "c": 26.213}, "sites": [["La", "6c", 0, 0, 0.134], ["La", "6c", 0, 0, 0.2877], ["Ti", "3a", 0, 0, 0], ["Ti", "6c", 0, 0, 0.4245], ["O", "18f", -0.001, 0.4408, 0.2921], ["O", "18f", 0.0057, 0.5698, 0.8778]], "relaxed_in": "r²SCAN", "starting_structure": "a measured one from the Crystallography Open Database"}, "ground_state": {"method": "r²SCAN", "program": "our DFT code", "energy_above_hull_meV_per_atom": 9, "magnetic_order": "none"}, "notes_on_the_results": {"notes": ["In VASP's runs for the vibrations, its electrons didn't reach self-consistency within our tolerance and number of steps."]}, "run_times": {"this_calculation": ["Our DFT code, r²SCAN single point (19 atoms, 49 k-points): 6 s on 4 vCPUs (AMD EPYC).", "Our DFT code, r²SCAN single point, 7 runs (19 atoms, 196 k-points): 5 to 8 s each on 16 vCPUs (AMD EPYC), summing to 44 s.", "Our DFT code, r²SCAN DFPT permittivity and Born charges with their ground state (19 atoms, 49 k-points, further k-points of its own for the field's response): 12 s on 16 vCPUs (AMD EPYC).", "The learned potential PET-MAD, relaxation, and quasi-harmonic phonons in supercells (19-atom unit cell): 7.6 min on 4 vCPUs (AMD EPYC).", "Our DFT code, r²SCAN single point with band energies, 7 runs (19 atoms, 49 k-points, bands at 35 k-points): 15 to 16 s each on 4 vCPUs (AMD EPYC), summing to 1.8 min.", "The learned potential PET-OMat, relaxation, and quasi-harmonic phonons in supercells (19-atom unit cell): 3.9 min on 4 vCPUs (AMD EPYC)."]}}